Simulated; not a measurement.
{"formula": "K4P2S6·4H2O", "space_group": "P2_1/c", "property": "a calculation that gave no result", "of": {"calculation": "Bader's analysis"}, "method": {"name": "Bader's analysis, for the crystal as relaxed in r²SCAN", "program": "dft"}, "notes": ["The remaining notes are on the crystal's structure and ground state.", "The gap in r²SCAN is typically 20 to 30% too narrow, by our tests."], "structure": {"cell": {"a": 7.919, "b": 11.332, "c": 11.64, "beta": 129.11}, "sites": [["K", "4e", -0.0002, 0.2255, 0.4003], ["K", "4e", 0.4806, 0.6514, 0.5303], ["H", "4e", 0.087, 0.004, 0.9153], ["H", "4e", 0.1351, 0.0128, 0.71], ["H", "4e", 0.2312, 0.0536, 0.0765], ["H", "4e", 0.3289, 0.5132, 0.2129], ["P", "4e", 0.3583, 0.5348, 0.8865], ["O", "4e", 0.2165, 0.0517, 0.9865], ["O", "4e", 0.2669, 0.5359, 0.26], ["S", "4e", 0.1603, 0.6236, 0.9109], ["S", "4e", 0.2108, 0.1105, 0.2563], ["S", "4e", 0.4869, 0.6445, 0.8225]], "relaxed_in": "r²SCAN", "starting_structure": "a calculated one from the Materials Project"}, "ground_state": {"method": "r²SCAN", "program": "dft", "energy_above_hull_meV_per_atom": 7, "magnetic_order": "none"}, "notes_on_the_results": {"notes": ["The DFT code has no result, since this run didn't finish."]}, "run_times": {"this_calculation": ["r²SCAN single point with Bader charges, stopped by an error, 3 runs (48 atoms, 48 k-points): 9.8 to 12 min each on 16 vCPUs (AMD EPYC), summing to 32 min."]}}